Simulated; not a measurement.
{"formula": "ZnGaAlTe4", "space_group": "I-4", "property": "surface energy and band edges", "of": {"face": "(0 0 1)", "terminations": ["Ga, with 2 Te at 1.39 Å beneath it as cut", "2 Te, with ZnAl at 1.57 Å beneath it as cut"]}, "method": {"name": "r²SCAN+rVV10 on a slab", "program": "dft"}, "notes": ["The cut breaks 5.6 Ga–Te (2.63 Å) bonds per nm², for the two new faces together.", "The slab's two sides differ, so its energy and stress are their means, and any pair of numbers is in the order of the terminations.", "The slab is bare and stoichiometric. A learned potential (PET-OMat) chose its cut.", "The values leave out spin–orbit coupling.", "The remaining notes are on the crystal's structure and ground state.", "The gap in r²SCAN+rVV10 is typically 20 to 30% too narrow, by our tests.", "With spin–orbit coupling a gap in r²SCAN+rVV10 is usually too narrow, so it needn't be nearer the real one than the gap without."], "caution": "Some of these results are doubtful; see the notes after them.", "values": {"mean_surface_energy_J_per_m2": null, "ionisation_energy_eV": null, "electron_affinity_eV": null}, "structure": {"cell": {"a": 5.985, "c": 11.837}, "sites": [["Zn", "2a", 0, 0, 0], ["Ga", "2c", 0, 0.5, 0.25], ["Al", "2b", 0, 0, 0.5], ["Te", "8g", 0.2341, 0.263, 0.6328]], "relaxed_in": "r²SCAN+rVV10", "starting_structure": "a calculated one from the Open Quantum Materials Database", "slab": {"atoms": 28, "thickness_A": 23.7, "surface_cell": {"a": 5.99, "b": 5.99, "gamma": 90.0}}}, "ground_state": {"method": "r²SCAN+rVV10", "program": "dft", "energy_above_hull_meV_per_atom": 1, "magnetic_order": "none"}, "notes_on_the_results": {"notes": ["As cut, the slab has an electric field inside, from a polar cut or from charge that passes between its sides, and it wasn't relaxed. Another termination of this face needn't have one. Such a field tilts a slab's levels, and makes its energy depend on its thickness. So its figures are unreliable, and none is given as a value."], "on_the_method": {"known_error": "None applies, since it gives no value."}}, "run_times": {"this_property": ["The learned potential PET-OMat, first guess at the structure, which DFT may not use (7 atoms): 7 s on 4 vCPUs (AMD EPYC).", "The learned potential PET-OMat, screening and relaxations of candidate slabs, 4 runs (at most 128 atoms): from 59 s (1 face) to 4.0 min (14 faces) on 16 vCPUs (AMD EPYC), summing to 7.2 min.", "r²SCAN+rVV10 single point, 31 runs: from 10 s (56 atoms, 2 k-points, cell with vacuum) to 5.4 min (42 atoms, 50 k-points, cell with vacuum) on 16 vCPUs, summing to 44 min.", "r²SCAN+rVV10 single point, 5 runs: from 16 s (7 atoms, 60 k-points) to 31 s (7 atoms, 80 k-points) on 4 vCPUs (Intel Xeon), summing to 1.8 min.", "r²SCAN+rVV10 relaxation in a fixed cell, 6 runs (cell with vacuum): from 49 s (56 atoms, 6 k-points, 6 steps) to 4.2 min (84 atoms, 6 k-points, 6 steps) on 16 vCPUs, summing to 14 min.", "r²SCAN+rVV10 single point with band energies, 3 runs (cell with vacuum): from 2.0 min (84 atoms, 6 k-points, bands at 14 k-points) to 7.4 min (84 atoms, 6 k-points, bands at 17 k-points) on 16 vCPUs, summing to 13 min.", "r²SCAN+rVV10 single point with band energies, 2 runs (7 atoms, bands at 1 k-point): 9 s (32 k-points) and 10 s (75 k-points) on 4 vCPUs (Intel Xeon).", "HSE06 single point with band energies (7 atoms, 75 k-points, bands at 4 k-points): 24 s on 16 vCPUs (Intel Xeon).", "HSE06 single point, 3 runs (cell with vacuum): from 2.2 min (56 atoms, 2 k-points) to 7.0 min (56 atoms, 4 k-points) on 16 vCPUs, summing to 12 min.", "Together these used 24 vCPU-hours.", "These runs were for 9 cuts of its faces together."]}}